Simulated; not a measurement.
{"formula": "Tl2BeGeTe4", "space_group": "I-42m", "property": "refractive index and optical absorption", "method": {"name": "r²SCAN+rVV10 by independent particles, moved to HSE06's gap, without excitons, local fields, phonons or spin–orbit coupling", "program": "dft", "known_error": "In our tests on 54 crystals with direct gaps over 1.2 eV, it missed the refractive index measured below the gap by 3% on average, while Abbe numbers were about a quarter too high, and absorption near the edge was often only half the measured."}, "notes": ["If p, d or f levels of Tl and Te form a band edge, spin–orbit coupling mixes them, which can brighten a weak or forbidden transition, though not one that parity forbids, and can shrink the spread between polarisations.", "The onsets share the error of HSE06's gap. In our tests on 56 compounds of Tl, Pb or Bi, HSE06 without spin–orbit coupling missed the measured gap by 0.5 eV on average, and was usually too wide.", "Coordinates of k are in the reciprocal axes of the conventional cell.", "The remaining notes are on the crystal's structure and ground state.", "Without spin–orbit coupling, a narrow gap in r²SCAN+rVV10 of a compound of Sb, Te, Hg or Tl can be too wide as well as too narrow.", "With spin–orbit coupling a gap in r²SCAN+rVV10 is usually too narrow, so it needn't be nearer the real one than the gap without."], "caution": "Some of these results are doubtful; see the notes after them.", "structure": {"cell": {"a": 8.439, "c": 6.625}, "sites": [["Tl", "4c", 0, 0.5, 0], ["Be", "2a", 0, 0, 0], ["Ge", "2b", 0, 0, 0.5], ["Te", "8i", 0.1627, 0.1627, 0.2383]], "relaxed_in": "r²SCAN+rVV10", "starting_structure": "a calculated one, made by putting other elements into a structure from the Materials Project or the Crystallography Open Database and relaxing it with the learned potential PET-OMat"}, "values": {"refractive_index_at_long_wavelengths": 3.49, "electronic_permittivity": 12.2, "refractive_index_at_589_nm": 4.2, "refractive_index_at_589_nm_by_polarisation": {"across c": 3.81, "along c": 4.89}, "birefringence_at_long_wavelengths": 0.209, "birefringence_at_589_nm": 1.083, "abbe_number": null, "onset_of_direct_absorption_at_1_per_μm_eV": 1.23, "onset_above_band_gap_eV": 0.44, "onset_of_direct_absorption_at_10_per_μm_eV": 1.76, "direct_absorption_at_589_nm_per_μm": 21, "efficiency_of_an_ideal_solar_cell_0.5_μm_thick_by_direct_absorption_percent": 18.1}, "ground_state": {"method": "r²SCAN+rVV10", "program": "dft", "energy_above_hull_meV_per_atom": 19, "magnetic_order": "none"}, "notes_on_the_results": {"notes": ["Every transition is moved up by 0.18 eV, which makes the least direct gap 0.80 eV, as in HSE06. That is also its band gap, to within 0.02 eV.", "The transition across r²SCAN+rVV10's least direct gap, at a point near k = (1, 0, 0.15), is forbidden or nearly so: its Kane energy 2|p|²/m is under 0.01 eV. The first transition at that point whose mean Kane energy is 1 eV or more lies 1.28 eV higher.", "Direct absorption that is under 1 per μm, but can still matter in a thick piece, begins at the least direct gap of 0.80 eV.", "Some polarisation reaches 1 per μm at 1.22 eV, and at 1.51 eV all of them do, a spread of 0.29 eV. By axis, it is first reached at 1.22 eV across c and 1.51 eV along c.", "Up to 8 eV, the mean ε₂, smoothed by 0.1 eV, has peaks of 12 at 2.6 eV and 16 at 3.5 eV.", "Light of 589 nm lies above the direct gap, so the index there is the real part of a complex one, which we haven't tested and which can change fast with the wavelength. The mean index doesn't rise from 656 nm to 486, where it is 4.13 and 4.09, so it has no Abbe number.", "Sunlight (AM1.5G) offers 55.0 mA/cm² above the band gap of 0.79 eV, of which a film 500 nm thick on a mirror, with no reflection at its front, absorbs 39.3. With only the radiative loss of a perfect absorber with that gap, a film's efficiency would be 18.1%.", "Spin–orbit coupling, which is left out, narrows the least direct gap by 0.18 eV, and may move the onsets by as much."]}, "run_times": {"this_property": ["HSE06 single point with band energies (8 atoms, 4×4×4 k-mesh, bands at 4 k-points): 32 s on 16 vCPUs (Intel Xeon).", "r²SCAN+rVV10 single point with independent-particle optics (8 atoms, 192 k-points, 48-point k-mesh for the optics, 95 bands, k·p interpolation between the k-points): 78 s on 4 vCPUs (Intel Xeon).", "r²SCAN+rVV10 single point with independent-particle optics (8 atoms, 192 k-points, 1 k-point for the optics, 14 empty bands): 41 s on 4 vCPUs (Intel Xeon).", "Together these used 16 vCPU-minutes."]}}